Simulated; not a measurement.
{"formula": "Ba2HgZnO2Se2", "space_group": "P3m1", "property": "effective masses", "method": {"name": "r²SCAN without spin–orbit coupling or phonons, as the bare bands' conductivity masses, averaged over each edge's carriers at 300 K", "program": "The DFT code and BoltzTraP2 26.3.1", "known_error": "In our tests against HSE06 with spin–orbit coupling, r²SCAN's mean masses were 8% off for the electrons of 12 semiconductors and 13% off for the holes of nine, which were mostly too light."}, "notes": ["A carrier's mass is the harmonic mean over directions.", "The distance to the next band is the least at one k-point, among the states within 0.1 eV of the edge.", "Spin–orbit coupling on its heavy atoms can change the masses markedly.", "The remaining notes are on the crystal's structure and ground state.", "The gap of an oxide of Zn, Cd, In or tetravalent Sn in r²SCAN is often half the real one."], "values": {"electron_mass_mₑ": 0.22, "electron_masses_by_direction_mₑ": {"in the ab plane": 0.17, "along c": 0.63}, "electron_density_of_states_mass_mₑ": 0.24, "effective_density_of_conduction_states_at_300_K_per_cm3": 3e+18, "conduction_bottom_at": "Γ", "distance_to_the_next_conduction_band_eV": 0.67, "hole_mass_mₑ": 1.0, "hole_masses_by_direction_mₑ": {"in the ab plane": 0.68, "along c": 47}, "hole_density_of_states_mass_mₑ": 2.3, "effective_density_of_valence_states_at_300_K_per_cm3": 8.8e+19, "valence_top_at": "Γ", "distance_to_the_next_valence_band_eV": 0.0}, "structure": {"cell": {"a": 4.253, "c": 12.48}, "sites": [["Ba", "1a", 0, 0, 0], ["Ba", "1b", "1/3", "2/3", 0.4824], ["Hg", "1c", "2/3", "1/3", 0.7122], ["Zn", "1c", "2/3", "1/3", 0.2116], ["O", "1c", "2/3", "1/3", 0.0608], ["O", "1c", "2/3", "1/3", 0.5376], ["Se", "1a", 0, 0, 0.2792], ["Se", "1b", "1/3", "2/3", 0.7998]], "relaxed_in": "r²SCAN", "starting_structure": "a calculated one from the Open Quantum Materials Database"}, "ground_state": {"method": "r²SCAN", "program": "dft", "energy_above_hull_meV_per_atom": 64, "magnetic_order": "none"}, "notes_on_the_results": {"notes": ["Two bands meet at the valence top, to within 5 meV."]}, "run_times": {"this_property": ["r²SCAN single point with band energies, 4 runs (8 atoms, 54 k-points): from 20 s (bands at 50 k-points) to 29 s (bands at 69 k-points) on 4 vCPUs (Intel Xeon), summing to 1.7 min.", "r²SCAN single point with band energies, 2 runs (8 atoms, 54 k-points, bands at 320 k-points): 11 to 21 s each on 16 vCPUs.", "BoltzTraP2, band interpolation and Boltzmann transport (8 atoms, 4 bands, 223 irreducible k-points): 27 s on 4 vCPUs (AMD EPYC).", "Together these used 17 vCPU-minutes."]}}